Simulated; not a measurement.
{"formula": "SrCuScTe3", "space_group": "Cmcm", "property": "band gap", "method": {"name": "HSE06, without phonons or spin–orbit coupling, but for the values that name the coupling", "program": "dft", "known_error": "In our tests on 80 compounds of Cu or Ag, HSE06 missed the measured gap by 0.35 eV on average, and was usually too narrow."}, "notes": ["The change that spin–orbit coupling makes to the gap is from HSE06 made self-consistent with it.", "Coordinates of k are in the reciprocal axes of the conventional cell."], "values": {"band_gap_eV": 0.92, "gap_type": "indirect", "valence_top_at": "Γ", "conduction_bottom_at": "zone-boundary point k = (0, 1, 0)", "least_direct_gap_eV": 1.22, "least_direct_gap_at": "zone-boundary point k = (0, 1, 0)", "band_gap_with_spin_orbit_eV": 0.66, "least_direct_gap_with_spin_orbit_eV": 0.99}, "structure": {"cell": {"a": 4.238, "b": 14.263, "c": 10.916}, "sites": [["Sr", "4c", 0, 0.244, 0.25], ["Cu", "4c", 0, 0.5314, 0.25], ["Sc", "4a", 0, 0, 0], ["Te", "4c", 0, 0.924, 0.25], ["Te", "8f", 0, 0.363, 0.5559]], "relaxed_in": "r²SCAN+rVV10", "starting_structure": "a calculated one, made by putting other elements into a structure from the Materials Project or the Crystallography Open Database and relaxing it with the learned potential PET-OMat"}, "ground_state": {"method": "r²SCAN+rVV10", "program": "dft", "energy_above_hull_meV_per_atom": 0, "band_gap_eV": 0.47, "band_gap_with_spin_orbit_eV": 0.27, "magnetic_order": "none"}, "run_times": {"this_property": ["HSE06 single point with band energies (12 atoms, 81 k-points, bands at 3 k-points): 91 s on 16 vCPUs (Intel Xeon).", "HSE06 single point (12 atoms, 81 k-points): 94 s on 16 vCPUs (AMD EPYC).", "HSE06 single point (12 atoms, 12 k-points): 14 s on 16 vCPUs (AMD EPYC).", "HSE06+SOC single point (12 atoms, 12 k-points): 50 s on 16 vCPUs (AMD EPYC).", "Together these used 66 vCPU-minutes."]}}